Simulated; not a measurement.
{"series": "HF splitting across the bonds of phosphosilicate glass with one P to eight Si", "what_changes": "the bond", "about": "These values are gathered from the members' own records, and the series may have further members that aren't given here. A pair of members is compared in the methods that have both. The methods disagree on it if two put it in opposite orders, each by more than any stated margin, and it's otherwise too close to tell if one is within that margin. Signs are counted likewise. A percentage is null where the mean size is within the margin. Agreement between methods doesn't show that they're right.", "quantities": [{"quantity": "the lowest top over the free gas, in eV", "methods_and_checks": ["Plane-wave PAW DFT in VASP 6.6.1, at Γ, in periodic amorphous cells with no surface, which a learned potential quenched or annealed and DFT relaxed. The learned potential PET-MAD searched the bonds, and r²SCAN+rVV10 repeated a few. The other methods are single points at its structures. A molecule H–Y splits across a bond M–X, to give M–Y and X–H. It reacts, with no second one to help it, and energies have no zero-point term. A top is a path's highest saddle, and its barrier counts from the lowest minimum found before it, inside the film. A lowest value is among the few bonds that DFT repeated, and a typical one is a mean over about three near the potential's median. Energies over the free gas include the strain of making room in a cell of fixed volume, which a surface would spare, and which can outweigh the bonds' own energies in a dense film or for a large molecule. At a metal, Y usually ends among several cations, of which M is only one and needn't be the nearest, so a film's different bonds can give much the same products. In a silicate X may have no second Si, so that the reaction there cuts no bridge between two Si. These reactions missed our thin check against measurements: the lowest energies of reaction were about 1.1 eV (530%) too low, the measured ones lay between our lowest and typical ones, and one of three orders was wrong. In small molecules all four functionals put such tops about 0.2 eV (15%) under CCSD(T)'s, so their agreement doesn't bound the error. A typical value is also unsure by about 0.2 eV (11 to 27%), from the choice of bonds. In films with a metal, a harder search moved values by up to 0.4 eV (about half their size), and a large molecule's typical ones by far more."], "members": [{"member": "P=O", "note": "Of the 7 bonds studied, the molecule splits at another bond first at 1. M and X stay bonded.", "r²SCAN+rVV10": -0.05, "r²SCAN": 0.12, "rev-vdW-DF2": 0.01, "PBE0-D3(BJ)": 0.17}, {"member": "P–O", "note": "The path's stretches weren't all joined by saddles' own descents, so it may have a further hump.", "r²SCAN+rVV10": 0.34, "r²SCAN": 0.51, "rev-vdW-DF2": 0.52, "PBE0-D3(BJ)": 0.54}, {"member": "Si–O", "note": "Of the 7 bonds studied, the molecule splits at another bond first at 1.", "r²SCAN+rVV10": 0.42, "r²SCAN": 0.55, "rev-vdW-DF2": 0.46, "PBE0-D3(BJ)": 0.56}], "agreement": {"margin": 0.1, "all methods": {"on_each_member's_sign": {"agree": 2, "disagree": 0, "too_close_to_tell": 1}, "on_each_pair's_order": {"agree": 2, "disagree": 0, "too_close_to_tell": 1}}, "r²SCAN against r²SCAN+rVV10": {"on_each_member's_sign": {"agree": 2, "disagree": 0, "too_close_to_tell": 1}, "on_each_pair's_order": {"agree": 2, "disagree": 0, "too_close_to_tell": 1}, "mean_difference": 0.157, "mean_absolute_difference_as_percent_of_the_mean_size": 58.0, "mean_absolute_difference_in_changes_between_members_as_percent_of_their_mean_size": 8.5}, "rev-vdW-DF2 against r²SCAN+rVV10": {"on_each_member's_sign": {"agree": 2, "disagree": 0, "too_close_to_tell": 1}, "on_each_pair's_order": {"agree": 2, "disagree": 0, "too_close_to_tell": 1}, "mean_difference": 0.0933, "mean_absolute_difference_as_percent_of_the_mean_size": 34.6, "mean_absolute_difference_in_changes_between_members_as_percent_of_their_mean_size": 29.8}, "PBE0-D3(BJ) against r²SCAN+rVV10": {"on_each_member's_sign": {"agree": 2, "disagree": 0, "too_close_to_tell": 1}, "on_each_pair's_order": {"agree": 2, "disagree": 0, "too_close_to_tell": 1}, "mean_difference": 0.187, "mean_absolute_difference_as_percent_of_the_mean_size": 69.1, "mean_absolute_difference_in_changes_between_members_as_percent_of_their_mean_size": 17.0}}}, {"quantity": "the barrier at the bond with the lowest top, in eV", "methods_and_checks": ["Plane-wave PAW DFT in VASP 6.6.1, at Γ, in periodic amorphous cells with no surface, which a learned potential quenched or annealed and DFT relaxed. The learned potential PET-MAD searched the bonds, and r²SCAN+rVV10 repeated a few. The other methods are single points at its structures. A molecule H–Y splits across a bond M–X, to give M–Y and X–H. It reacts, with no second one to help it, and energies have no zero-point term. A top is a path's highest saddle, and its barrier counts from the lowest minimum found before it, inside the film. A lowest value is among the few bonds that DFT repeated, and a typical one is a mean over about three near the potential's median. Energies over the free gas include the strain of making room in a cell of fixed volume, which a surface would spare, and which can outweigh the bonds' own energies in a dense film or for a large molecule. At a metal, Y usually ends among several cations, of which M is only one and needn't be the nearest, so a film's different bonds can give much the same products. In a silicate X may have no second Si, so that the reaction there cuts no bridge between two Si. These reactions missed our thin check against measurements: the lowest energies of reaction were about 1.1 eV (530%) too low, the measured ones lay between our lowest and typical ones, and one of three orders was wrong. In small molecules all four functionals put such tops about 0.2 eV (15%) under CCSD(T)'s, so their agreement doesn't bound the error. A typical value is also unsure by about 0.2 eV (11 to 27%), from the choice of bonds. In films with a metal, a harder search moved values by up to 0.4 eV (about half their size), and a large molecule's typical ones by far more."], "members": [{"member": "P=O", "note": "Of the 7 bonds studied, the molecule splits at another bond first at 1. M and X stay bonded.", "r²SCAN+rVV10": 0.63, "r²SCAN": 0.63, "rev-vdW-DF2": 0.5, "PBE0-D3(BJ)": 0.64}, {"member": "P–O", "note": "The path's stretches weren't all joined by saddles' own descents, so it may have a further hump.", "r²SCAN+rVV10": 1.02, "r²SCAN": 1.02, "rev-vdW-DF2": 1.01, "PBE0-D3(BJ)": 1.01}, {"member": "Si–O", "note": "Of the 7 bonds studied, the molecule splits at another bond first at 1.", "r²SCAN+rVV10": 0.88, "r²SCAN": 0.89, "rev-vdW-DF2": 0.86, "PBE0-D3(BJ)": 0.96}], "agreement": {"margin": 0.1, "all methods": {"on_each_member's_sign": {"agree": 3, "disagree": 0}, "on_each_pair's_order": {"agree": 2, "disagree": 0, "too_close_to_tell": 1}}, "r²SCAN against r²SCAN+rVV10": {"on_each_member's_sign": {"agree": 3, "disagree": 0}, "on_each_pair's_order": {"agree": 3, "disagree": 0}, "mean_difference": 0.00333, "mean_absolute_difference_as_percent_of_the_mean_size": 0.4, "mean_absolute_difference_in_changes_between_members_as_percent_of_their_mean_size": 2.6}, "rev-vdW-DF2 against r²SCAN+rVV10": {"on_each_member's_sign": {"agree": 3, "disagree": 0}, "on_each_pair's_order": {"agree": 3, "disagree": 0}, "mean_difference": -0.0533, "mean_absolute_difference_as_percent_of_the_mean_size": 6.3, "mean_absolute_difference_in_changes_between_members_as_percent_of_their_mean_size": 30.8}, "PBE0-D3(BJ) against r²SCAN+rVV10": {"on_each_member's_sign": {"agree": 3, "disagree": 0}, "on_each_pair's_order": {"agree": 2, "disagree": 0, "too_close_to_tell": 1}, "mean_difference": 0.0267, "mean_absolute_difference_as_percent_of_the_mean_size": 4.0, "mean_absolute_difference_in_changes_between_members_as_percent_of_their_mean_size": 23.1}}}, {"quantity": "the lowest energy of reaction, in eV", "methods_and_checks": ["Plane-wave PAW DFT in VASP 6.6.1, at Γ, in periodic amorphous cells with no surface, which a learned potential quenched or annealed and DFT relaxed. The learned potential PET-MAD searched the bonds, and r²SCAN+rVV10 repeated a few. The other methods are single points at its structures. A molecule H–Y splits across a bond M–X, to give M–Y and X–H. It reacts, with no second one to help it, and energies have no zero-point term. A top is a path's highest saddle, and its barrier counts from the lowest minimum found before it, inside the film. A lowest value is among the few bonds that DFT repeated, and a typical one is a mean over about three near the potential's median. Energies over the free gas include the strain of making room in a cell of fixed volume, which a surface would spare, and which can outweigh the bonds' own energies in a dense film or for a large molecule. At a metal, Y usually ends among several cations, of which M is only one and needn't be the nearest, so a film's different bonds can give much the same products. In a silicate X may have no second Si, so that the reaction there cuts no bridge between two Si. These reactions missed our thin check against measurements: the lowest energies of reaction were about 1.1 eV (530%) too low, the measured ones lay between our lowest and typical ones, and one of three orders was wrong. In small molecules all four functionals put such tops about 0.2 eV (15%) under CCSD(T)'s, so their agreement doesn't bound the error. A typical value is also unsure by about 0.2 eV (11 to 27%), from the choice of bonds. In films with a metal, a harder search moved values by up to 0.4 eV (about half their size), and a large molecule's typical ones by far more."], "members": [{"member": "P=O", "note": "M and X stay bonded.", "r²SCAN+rVV10": -0.48, "r²SCAN": -0.32, "rev-vdW-DF2": -0.32, "PBE0-D3(BJ)": -0.34}, {"member": "P–O", "r²SCAN+rVV10": -1.01, "r²SCAN": -0.88, "rev-vdW-DF2": -0.76, "PBE0-D3(BJ)": -0.92}, {"member": "Si–O", "r²SCAN+rVV10": -1.0, "r²SCAN": -0.83, "rev-vdW-DF2": -0.64, "PBE0-D3(BJ)": -0.85}], "agreement": {"margin": 0.1, "all methods": {"on_each_member's_sign": {"agree": 3, "disagree": 0}, "on_each_pair's_order": {"agree": 2, "disagree": 0, "too_close_to_tell": 1}}, "r²SCAN against r²SCAN+rVV10": {"on_each_member's_sign": {"agree": 3, "disagree": 0}, "on_each_pair's_order": {"agree": 2, "disagree": 0, "too_close_to_tell": 1}, "mean_difference": 0.153, "mean_absolute_difference_as_percent_of_the_mean_size": 18.5, "mean_absolute_difference_in_changes_between_members_as_percent_of_their_mean_size": 7.5}, "rev-vdW-DF2 against r²SCAN+rVV10": {"on_each_member's_sign": {"agree": 3, "disagree": 0}, "on_each_pair's_order": {"agree": 2, "disagree": 0, "too_close_to_tell": 1}, "mean_difference": 0.257, "mean_absolute_difference_as_percent_of_the_mean_size": 30.9, "mean_absolute_difference_in_changes_between_members_as_percent_of_their_mean_size": 37.7}, "PBE0-D3(BJ) against r²SCAN+rVV10": {"on_each_member's_sign": {"agree": 3, "disagree": 0}, "on_each_pair's_order": {"agree": 2, "disagree": 0, "too_close_to_tell": 1}, "mean_difference": 0.127, "mean_absolute_difference_as_percent_of_the_mean_size": 15.3, "mean_absolute_difference_in_changes_between_members_as_percent_of_their_mean_size": 11.3}}}, {"quantity": "a typical top over the free gas, in eV", "methods_and_checks": ["Plane-wave PAW DFT in VASP 6.6.1, at Γ, in periodic amorphous cells with no surface, which a learned potential quenched or annealed and DFT relaxed. The learned potential PET-MAD searched the bonds, and r²SCAN+rVV10 repeated a few. The other methods are single points at its structures. A molecule H–Y splits across a bond M–X, to give M–Y and X–H. It reacts, with no second one to help it, and energies have no zero-point term. A top is a path's highest saddle, and its barrier counts from the lowest minimum found before it, inside the film. A lowest value is among the few bonds that DFT repeated, and a typical one is a mean over about three near the potential's median. Energies over the free gas include the strain of making room in a cell of fixed volume, which a surface would spare, and which can outweigh the bonds' own energies in a dense film or for a large molecule. At a metal, Y usually ends among several cations, of which M is only one and needn't be the nearest, so a film's different bonds can give much the same products. In a silicate X may have no second Si, so that the reaction there cuts no bridge between two Si. These reactions missed our thin check against measurements: the lowest energies of reaction were about 1.1 eV (530%) too low, the measured ones lay between our lowest and typical ones, and one of three orders was wrong. In small molecules all four functionals put such tops about 0.2 eV (15%) under CCSD(T)'s, so their agreement doesn't bound the error. A typical value is also unsure by about 0.2 eV (11 to 27%), from the choice of bonds. In films with a metal, a harder search moved values by up to 0.4 eV (about half their size), and a large molecule's typical ones by far more."], "members": [{"member": "P=O", "note": "It's over 3 bonds. M and X stay bonded at 3 of them. A doubt at one of them: The path's own end is only 0.17 eV under its top, so the way on to the products' lowest form may pass higher.", "r²SCAN+rVV10": 0.43, "r²SCAN": 0.59, "rev-vdW-DF2": 0.5, "PBE0-D3(BJ)": 0.62}, {"member": "P–O", "note": "It's over 3 bonds. A doubt at one of them: The path's stretches weren't all joined by saddles' own descents, so it may have a further hump. A doubt at one of them: The path's stretches weren't all joined by saddles' own descents, so it may have a further hump. A doubt at one of them: The path's stretches weren't all joined by saddles' own descents, so it may have a further hump.", "r²SCAN+rVV10": 0.81, "r²SCAN": 0.98, "rev-vdW-DF2": 0.87, "PBE0-D3(BJ)": 1.02}, {"member": "Si–O", "note": "It's over 3 bonds. A doubt at one of them: The path's stretches weren't all joined by saddles' own descents, so it may have a further hump.", "r²SCAN+rVV10": 1.14, "r²SCAN": 1.31, "rev-vdW-DF2": 1.15, "PBE0-D3(BJ)": 1.33}], "agreement": {"margin": 0.1, "all methods": {"on_each_member's_sign": {"agree": 3, "disagree": 0}, "on_each_pair's_order": {"agree": 3, "disagree": 0}}, "r²SCAN against r²SCAN+rVV10": {"on_each_member's_sign": {"agree": 3, "disagree": 0}, "on_each_pair's_order": {"agree": 3, "disagree": 0}, "mean_difference": 0.167, "mean_absolute_difference_as_percent_of_the_mean_size": 21.0, "mean_absolute_difference_in_changes_between_members_as_percent_of_their_mean_size": 1.4}, "rev-vdW-DF2 against r²SCAN+rVV10": {"on_each_member's_sign": {"agree": 3, "disagree": 0}, "on_each_pair's_order": {"agree": 3, "disagree": 0}, "mean_difference": 0.0467, "mean_absolute_difference_as_percent_of_the_mean_size": 5.9, "mean_absolute_difference_in_changes_between_members_as_percent_of_their_mean_size": 8.5}, "PBE0-D3(BJ) against r²SCAN+rVV10": {"on_each_member's_sign": {"agree": 3, "disagree": 0}, "on_each_pair's_order": {"agree": 3, "disagree": 0}, "mean_difference": 0.197, "mean_absolute_difference_as_percent_of_the_mean_size": 24.8, "mean_absolute_difference_in_changes_between_members_as_percent_of_their_mean_size": 2.8}}}, {"quantity": "a typical barrier, in eV", "methods_and_checks": ["Plane-wave PAW DFT in VASP 6.6.1, at Γ, in periodic amorphous cells with no surface, which a learned potential quenched or annealed and DFT relaxed. The learned potential PET-MAD searched the bonds, and r²SCAN+rVV10 repeated a few. The other methods are single points at its structures. A molecule H–Y splits across a bond M–X, to give M–Y and X–H. It reacts, with no second one to help it, and energies have no zero-point term. A top is a path's highest saddle, and its barrier counts from the lowest minimum found before it, inside the film. A lowest value is among the few bonds that DFT repeated, and a typical one is a mean over about three near the potential's median. Energies over the free gas include the strain of making room in a cell of fixed volume, which a surface would spare, and which can outweigh the bonds' own energies in a dense film or for a large molecule. At a metal, Y usually ends among several cations, of which M is only one and needn't be the nearest, so a film's different bonds can give much the same products. In a silicate X may have no second Si, so that the reaction there cuts no bridge between two Si. These reactions missed our thin check against measurements: the lowest energies of reaction were about 1.1 eV (530%) too low, the measured ones lay between our lowest and typical ones, and one of three orders was wrong. In small molecules all four functionals put such tops about 0.2 eV (15%) under CCSD(T)'s, so their agreement doesn't bound the error. A typical value is also unsure by about 0.2 eV (11 to 27%), from the choice of bonds. In films with a metal, a harder search moved values by up to 0.4 eV (about half their size), and a large molecule's typical ones by far more."], "members": [{"member": "P=O", "note": "It's over 3 bonds. M and X stay bonded at 3 of them. A doubt at one of them: The path's own end is only 0.17 eV under its top, so the way on to the products' lowest form may pass higher.", "r²SCAN+rVV10": 1.18, "r²SCAN": 1.19, "rev-vdW-DF2": 1.1, "PBE0-D3(BJ)": 1.25}, {"member": "P–O", "note": "It's over 3 bonds. A doubt at one of them: The path's stretches weren't all joined by saddles' own descents, so it may have a further hump. A doubt at one of them: The path's stretches weren't all joined by saddles' own descents, so it may have a further hump. A doubt at one of them: The path's stretches weren't all joined by saddles' own descents, so it may have a further hump.", "r²SCAN+rVV10": 1.51, "r²SCAN": 1.53, "rev-vdW-DF2": 1.43, "PBE0-D3(BJ)": 1.58}, {"member": "Si–O", "note": "It's over 3 bonds. A doubt at one of them: The path's stretches weren't all joined by saddles' own descents, so it may have a further hump.", "r²SCAN+rVV10": 1.69, "r²SCAN": 1.7, "rev-vdW-DF2": 1.59, "PBE0-D3(BJ)": 1.74}], "agreement": {"margin": 0.1, "all methods": {"on_each_member's_sign": {"agree": 3, "disagree": 0}, "on_each_pair's_order": {"agree": 3, "disagree": 0}}, "r²SCAN against r²SCAN+rVV10": {"on_each_member's_sign": {"agree": 3, "disagree": 0}, "on_each_pair's_order": {"agree": 3, "disagree": 0}, "mean_difference": 0.0133, "mean_absolute_difference_as_percent_of_the_mean_size": 0.9, "mean_absolute_difference_in_changes_between_members_as_percent_of_their_mean_size": 2.0}, "rev-vdW-DF2 against r²SCAN+rVV10": {"on_each_member's_sign": {"agree": 3, "disagree": 0}, "on_each_pair's_order": {"agree": 3, "disagree": 0}, "mean_difference": -0.0867, "mean_absolute_difference_as_percent_of_the_mean_size": 5.9, "mean_absolute_difference_in_changes_between_members_as_percent_of_their_mean_size": 3.9}, "PBE0-D3(BJ) against r²SCAN+rVV10": {"on_each_member's_sign": {"agree": 3, "disagree": 0}, "on_each_pair's_order": {"agree": 3, "disagree": 0}, "mean_difference": 0.0633, "mean_absolute_difference_as_percent_of_the_mean_size": 4.3, "mean_absolute_difference_in_changes_between_members_as_percent_of_their_mean_size": 3.9}}}, {"quantity": "a typical energy of reaction, in eV", "methods_and_checks": ["Plane-wave PAW DFT in VASP 6.6.1, at Γ, in periodic amorphous cells with no surface, which a learned potential quenched or annealed and DFT relaxed. The learned potential PET-MAD searched the bonds, and r²SCAN+rVV10 repeated a few. The other methods are single points at its structures. A molecule H–Y splits across a bond M–X, to give M–Y and X–H. It reacts, with no second one to help it, and energies have no zero-point term. A top is a path's highest saddle, and its barrier counts from the lowest minimum found before it, inside the film. A lowest value is among the few bonds that DFT repeated, and a typical one is a mean over about three near the potential's median. Energies over the free gas include the strain of making room in a cell of fixed volume, which a surface would spare, and which can outweigh the bonds' own energies in a dense film or for a large molecule. At a metal, Y usually ends among several cations, of which M is only one and needn't be the nearest, so a film's different bonds can give much the same products. In a silicate X may have no second Si, so that the reaction there cuts no bridge between two Si. These reactions missed our thin check against measurements: the lowest energies of reaction were about 1.1 eV (530%) too low, the measured ones lay between our lowest and typical ones, and one of three orders was wrong. In small molecules all four functionals put such tops about 0.2 eV (15%) under CCSD(T)'s, so their agreement doesn't bound the error. A typical value is also unsure by about 0.2 eV (11 to 27%), from the choice of bonds. In films with a metal, a harder search moved values by up to 0.4 eV (about half their size), and a large molecule's typical ones by far more."], "members": [{"member": "P=O", "note": "It's over 3 bonds. M and X stay bonded at 3 of them.", "r²SCAN+rVV10": -0.04, "r²SCAN": 0.12, "rev-vdW-DF2": 0.09, "PBE0-D3(BJ)": 0.1}, {"member": "P–O", "note": "It's over 3 bonds.", "r²SCAN+rVV10": -0.23, "r²SCAN": -0.07, "rev-vdW-DF2": -0.07, "PBE0-D3(BJ)": -0.06}, {"member": "Si–O", "note": "It's over 3 bonds.", "r²SCAN+rVV10": -0.05, "r²SCAN": 0.12, "rev-vdW-DF2": 0.04, "PBE0-D3(BJ)": 0.15}], "agreement": {"margin": 0.1, "all methods": {"on_each_member's_sign": {"agree": 0, "disagree": 0, "too_close_to_tell": 3}, "on_each_pair's_order": {"agree": 2, "disagree": 0, "too_close_to_tell": 1}}, "r²SCAN against r²SCAN+rVV10": {"on_each_member's_sign": {"agree": 0, "disagree": 0, "too_close_to_tell": 3}, "on_each_pair's_order": {"agree": 2, "disagree": 0, "too_close_to_tell": 1}, "mean_difference": 0.163, "mean_absolute_difference_as_percent_of_the_mean_size": 153.1, "mean_absolute_difference_in_changes_between_members_as_percent_of_their_mean_size": 5.3}, "rev-vdW-DF2 against r²SCAN+rVV10": {"on_each_member's_sign": {"agree": 0, "disagree": 0, "too_close_to_tell": 3}, "on_each_pair's_order": {"agree": 2, "disagree": 0, "too_close_to_tell": 1}, "mean_difference": 0.127, "mean_absolute_difference_as_percent_of_the_mean_size": 118.8, "mean_absolute_difference_in_changes_between_members_as_percent_of_their_mean_size": 36.8}, "PBE0-D3(BJ) against r²SCAN+rVV10": {"on_each_member's_sign": {"agree": 0, "disagree": 0, "too_close_to_tell": 3}, "on_each_pair's_order": {"agree": 2, "disagree": 0, "too_close_to_tell": 1}, "mean_difference": 0.17, "mean_absolute_difference_as_percent_of_the_mean_size": 159.4, "mean_absolute_difference_in_changes_between_members_as_percent_of_their_mean_size": 31.6}}}]}